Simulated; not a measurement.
{"property": "the formation energy and dipole of a step, from a vicinal face", "crystal": "NiSi₂, in the fluorite structure", "terrace": "(111)", "step": "the B step (close-packed, with a triangular microfacet)", "vicinal_face": "(553)", "PBEsol_sizes_ang": {"terraces' width": 14.31, "step's period": 3.81, "step's height": 3.11}, "series": ["The B step (close-packed, with a triangular microfacet) on NiSi₂(111), by the terraces' width", "The B step (close-packed, with a triangular microfacet) between (111) terraces, on the (553) faces of fluorite crystals, by the crystal"], "method": "Plane-wave PAW DFT in VASP 6.6.1, in r²SCAN+rVV10, PBEsol, RPBE and LDA, with the datasets Si and Ni (made for PBE), a cutoff of 400 eV and 0.3 eV of first-order Methfessel–Paxton smearing, from which the energies are extrapolated to none. In rVV10, b is 11.95. PBEsol relaxed the atoms, keeping their symmetry, until no force passed 0.010 eV/Å, with rough real-space projectors and 13 k-points in the whole zone. Each method's energy is a single point on that structure, stretched to the method's own bulk lattice, on 72 k-points in PBEsol and as dense a mesh in the others. Each slab's energy includes a small correction for the truncation of its Ewald sum. The runs have no spin. There is no spin–orbit, zero-point or thermal term. No reconstruction was tried, though some real faces and edges have one.", "definitions": "A vicinal face is a regular staircase of terraces and steps, each one layer high. The step's energy is the face's energy less that of its terraces, for each period or length of step, so it includes the steps' interaction at this spacing. The terraces' part is read from a straight line through the energies of relaxed flat slabs of 3 to 8 layers, whose single points have 841 k-points, at as many Ni atoms for the area projected on the terrace. That fit, and the mean that gives the terrace's work function, weight the thicker slabs more. A layer is the three atomic planes Si–Ni–Si, and the terrace ends in a whole one. The edge can end at different rows of atoms, and 3 such endings are given, from the lowest in PBEsol up. Each is the one that lacks fewest neighbours for its composition, of those in which each of the layer's planes ends in a whole row. Compositions that are off by 1.5 atoms or more in each period weren't tried, nor edges with a singly bonded atom. No edge with partly filled rows or swapped atoms was tried. An edge with more or less Si has an energy that depends on the chemical potentials. It's given midway between the limits that the pure elements set at 0 K, and at each limit, though other compounds may narrow that range. The dipole is the fall in the work function from the flat terrace's, times the face's area for each period of step and the vacuum's permittivity, and is positive with its positive end outward. Each slab was cut from the bulk crystal with a centre of inversion, so that its two faces are alike, and no atom is held. Lengths are in Å, and atoms are listed from the outermost in. Neighbours are those within 2.80 Å as cut. An atom's move and the mean change in its distances to them are from the slab as cut. Its d centre is the mean energy of its filled d states, relative to the Fermi level.", "known_errors": "This method missed our check against 13 measured step energies, some of which are free energies at high temperature. r²SCAN+rVV10's median error was 17% (PBEsol 11%, LDA 14%, RPBE 41%), within our mark of 20%, but only 61% of clearly different pairs came in the right order, where we asked for 80%. Its eight values on Cu, Ag, Pt and Pb were all within 20%, and two on TiN(100) within 31%. On Nb(110) it was five times the measured value, whose surface probably held oxygen. Its dipoles were 28% under the measured one on Cu(111), and 76% under on Pt(111). In PBEsol tests, steps' energies on Cu(111), Cu(100), Ru(0001), Mo(110) and Ir(111) stayed within ±1.5% in slabs 16 to 24 Å thick. Al's were up to 17% higher at 18 Å than at 24 Å with a denser k-mesh and wider smearing, and their dipoles were up to 3.5 times as large, or of the other sign. From 24 to 36 Å, four of Al's then stayed within ±3%, though their dipoles still moved by 10 to 28%. One on Ir(110) varied by ±9% from 18 to 30 Å, one on Pb(100) by ±10% from 18 to 24 Å, and one on Pb(111) by ±13% from 18 to 36 Å. On wide terraces of Cu and Ag, a k-mesh 1.7 times as dense each way moved them by 1 to 3%. Relaxing in each method moved those on Cu, Ru, Mo and TiN(100) by at most 0.5%. None of 13 steps found a lower structure when shaken in a cell twice as long.", "endings": [{"ending": "the first, in which the atom with fewest neighbours is Ni, with 6, and each period has no excess of either element", "step_energy_meV_per_period": {"r²SCAN+rVV10": 363, "PBEsol": 377, "RPBE": 277, "LDA": 397}, "step_energy_meV_per_ang": {"r²SCAN+rVV10": 95.6, "PBEsol": 99.0, "RPBE": 71.5, "LDA": 104.6}, "agreement": "The methods agree on its sign, and their range is 34% of their mean.", "changes_in_PBEsol's_energy_per_period_in_numerical_checks": {"a slab about 13 Å thick in place of 18": "-40 meV (11%)", "a k-mesh about 1.25 times as coarse each way": "-2 meV (0%)", "the two flat slabs of the nearest thicknesses in place of the line through all": "-35 meV (9%)"}, "trial_with_spin": "In r²SCAN+rVV10, on the relaxation's k-mesh and begun with 1 μB on each transition-metal atom, the thinner slab kept no moment over 0.05 μB.", "vicinal_face's_surface_energy_J_per_m2": {"r²SCAN+rVV10": 1.43, "PBEsol": 1.306, "RPBE": 0.951, "LDA": 1.368}, "vicinal_face's_work_function_eV": {"r²SCAN+rVV10": 4.76, "PBEsol": 4.67, "RPBE": 4.55, "LDA": 4.81}, "step_dipole_debye_per_period": {"r²SCAN+rVV10": -0.129, "PBEsol": -0.141, "RPBE": -0.102, "LDA": -0.156}, "change_in_PBEsol's_dipole_on_the_thinner_slab": "-0.039 debye (28%)", "in_PBEsol": {"missing_neighbours_per_period_beyond_the_terraces'": 1.33, "fall_in_the_step's_energy_by_relaxation_meV_per_period": 178, "slab": {"face": "(553)", "atoms": {"Si": 50, "Ni": 25}, "thickness_in_the_terrace's_layers": 5.8, "cell_ang": [[3.813, 0.0, 0.0], [1.906, 14.642, 0.0], [0.0, 0.0, 29.9]], "upper_face's_atoms_that_lack_neighbours": ["Si at 1.91 8.33 23.71; 6 neighbours; moved by +0.00 +0.14 -0.19; bonds -1.8%", "Ni at 3.81 9.52 23.18; 6 neighbours; moved by +0.00 +0.09 -0.19; bonds -1.8%; d centre -2.95 eV", "Si at 3.81 5.01 23.07; 6 neighbours; moved by +0.00 +0.05 -0.12; bonds -2.0%", "Si at 1.91 10.78 22.76; 7 neighbours; moved by +0.00 +0.11 -0.08; bonds -1.3%", "Ni at 1.91 6.23 22.62; 7 neighbours; moved by +0.00 +0.02 -0.05; bonds -0.7%; d centre -3.31 eV", "Si at 1.91 1.72 22.42; 6 neighbours; moved by +0.00 -0.02 -0.08; bonds -1.7%", "Ni at 3.81 2.97 21.96; 7 neighbours; moved by +0.00 -0.01 -0.01; bonds -0.7%; d centre -3.33 eV", "Si at 1.91 13.04 21.83; 7 neighbours; moved by +0.00 -0.11 +0.04; bonds -0.5%", "Ni at 3.81 14.32 21.30; 7 neighbours; moved by +0.00 -0.07 +0.03; bonds -0.2%; d centre -3.29 eV"]}}}, {"ending": "the second, in which the atom with fewest neighbours is Ni, with 4, and each period has 1 fewer Si atom than the crystal and its terraces would have", "step_energy_meV_per_period": {"r²SCAN+rVV10": 748, "PBEsol": 859, "RPBE": 516, "LDA": 916}, "step_energy_meV_per_ang": {"r²SCAN+rVV10": 196.7, "PBEsol": 225.2, "RPBE": 133.2, "LDA": 241.7}, "agreement": "The methods agree on its sign, and their range is 53% of their mean.", "step_energy_at_the_Ni-rich_limit_meV_per_period": {"r²SCAN+rVV10": 476, "PBEsol": 521, "RPBE": 282, "LDA": 571}, "step_energy_at_the_Si-rich_limit_meV_per_period": {"r²SCAN+rVV10": 1019, "PBEsol": 1197, "RPBE": 750, "LDA": 1262}, "changes_in_PBEsol's_energy_per_period_in_numerical_checks": {"a slab about 13 Å thick in place of 18": "-24 meV (3%)", "a k-mesh about 1.25 times as coarse each way": "-1 meV (0%)", "the two flat slabs of the nearest thicknesses in place of the line through all": "-43 meV (5%)"}, "trial_with_spin": "In r²SCAN+rVV10, on the relaxation's k-mesh and begun with 1 μB on each transition-metal atom, the thinner slab kept no moment over 0.05 μB.", "vicinal_face's_surface_energy_J_per_m2": {"r²SCAN+rVV10": 1.541, "PBEsol": 1.444, "RPBE": 1.017, "LDA": 1.519}, "vicinal_face's_work_function_eV": {"r²SCAN+rVV10": 4.76, "PBEsol": 4.68, "RPBE": 4.53, "LDA": 4.85}, "step_dipole_debye_per_period": {"r²SCAN+rVV10": -0.129, "PBEsol": -0.167, "RPBE": -0.067, "LDA": -0.223}, "change_in_PBEsol's_dipole_on_the_thinner_slab": "-0.061 debye (36%)", "in_PBEsol": {"missing_neighbours_per_period_beyond_the_terraces'": 3.33, "fall_in_the_step's_energy_by_relaxation_meV_per_period": 342, "slab": {"face": "(553)", "atoms": {"Si": 50, "Ni": 26}, "thickness_in_the_terrace's_layers": 6.0, "cell_ang": [[3.813, 0.0, 0.0], [1.906, 14.642, 0.0], [0.0, 0.0, 29.5]], "upper_face's_atoms_that_lack_neighbours": ["Ni at 4.77 11.17 23.27; 4 neighbours; moved by +0.00 +0.13 -0.25; bonds -3.5%; d centre -2.13 eV", "Si at 0.95 6.62 23.19; 6 neighbours; moved by +0.00 +0.04 -0.16; bonds -2.4%", "Si at 2.86 12.40 22.99; 6 neighbours; moved by +0.00 +0.12 -0.01; bonds -0.4%", "Ni at 2.86 7.78 22.70; 6 neighbours; moved by +0.00 -0.04 -0.12; bonds -2.1%; d centre -2.91 eV", "Si at 2.86 3.32 22.54; 6 neighbours; moved by +0.00 -0.03 -0.10; bonds -2.0%", "Si at 4.77 9.08 22.34; 8 neighbours; moved by +0.00 +0.02 +0.05; bonds +0.3%", "Ni at 0.95 4.54 22.08; 7 neighbours; moved by +0.00 -0.05 -0.04; bonds -0.9%; d centre -3.30 eV", "Si at 0.95 0.00 22.01; 7 neighbours; moved by +0.00 -0.12 +0.07; bonds -0.4%", "Ni at 2.86 1.28 21.45; 7 neighbours; moved by +0.00 -0.09 +0.03; bonds -0.3%; d centre -3.22 eV"]}}}, {"ending": "the third, in which the atom with fewest neighbours is Si, with 4, and each period has 1 more Si atom than the crystal and its terraces would have", "step_energy_meV_per_period": {"r²SCAN+rVV10": 972, "PBEsol": 957, "RPBE": 860, "LDA": 987}, "step_energy_meV_per_ang": {"r²SCAN+rVV10": 255.8, "PBEsol": 251.0, "RPBE": 222.0, "LDA": 260.3}, "agreement": "The methods agree on its sign, and their range is 14% of their mean.", "step_energy_at_the_Ni-rich_limit_meV_per_period": {"r²SCAN+rVV10": 1244, "PBEsol": 1295, "RPBE": 1094, "LDA": 1332}, "step_energy_at_the_Si-rich_limit_meV_per_period": {"r²SCAN+rVV10": 701, "PBEsol": 619, "RPBE": 625, "LDA": 642}, "changes_in_PBEsol's_energy_per_period_in_numerical_checks": {"a slab about 13 Å thick in place of 18": "+9 meV (1%)", "a k-mesh about 1.25 times as coarse each way": "-1 meV (0%)", "the two flat slabs of the nearest thicknesses in place of the line through all": "-26 meV (3%)"}, "trial_with_spin": "In r²SCAN+rVV10, on the relaxation's k-mesh and begun with 1 μB on each transition-metal atom, the thinner slab kept no moment over 0.05 μB.", "vicinal_face's_surface_energy_J_per_m2": {"r²SCAN+rVV10": 1.606, "PBEsol": 1.472, "RPBE": 1.113, "LDA": 1.539}, "vicinal_face's_work_function_eV": {"r²SCAN+rVV10": 4.93, "PBEsol": 4.81, "RPBE": 4.69, "LDA": 4.95}, "step_dipole_debye_per_period": {"r²SCAN+rVV10": -0.378, "PBEsol": -0.356, "RPBE": -0.316, "LDA": -0.367}, "change_in_PBEsol's_dipole_on_the_thinner_slab": "-0.091 debye (26%)", "in_PBEsol": {"missing_neighbours_per_period_beyond_the_terraces'": 3.33, "fall_in_the_step's_energy_by_relaxation_meV_per_period": 291, "slab": {"face": "(553)", "atoms": {"Si": 50, "Ni": 24}, "thickness_in_the_terrace's_layers": 5.5, "cell_ang": [[3.813, 0.0, 0.0], [1.906, 14.642, 0.0], [0.0, 0.0, 29.2]], "upper_face's_atoms_that_lack_neighbours": ["Si at 0.95 6.65 23.01; 6 neighbours; moved by +0.00 +0.07 -0.19; bonds -2.3%", "Si at 2.86 12.41 22.82; 4 neighbours; moved by +0.00 +0.13 -0.03; bonds -4.3%", "Ni at 2.86 7.83 22.52; 6 neighbours; moved by +0.00 +0.01 -0.16; bonds -2.0%; d centre -2.93 eV", "Si at 2.86 3.33 22.38; 6 neighbours; moved by +0.00 -0.02 -0.11; bonds -2.0%", "Si at 4.77 9.10 22.13; 7 neighbours; moved by +0.00 +0.04 -0.01; bonds -1.2%", "Ni at 0.95 4.56 21.93; 7 neighbours; moved by +0.00 -0.03 -0.04; bonds -0.7%; d centre -3.28 eV", "Si at 0.95 0.02 21.84; 7 neighbours; moved by +0.00 -0.10 +0.04; bonds -0.4%", "Si at 4.77 11.50 21.38; 9 neighbours; moved by +0.00 -0.04 +0.29; bonds +2.3%", "Ni at 2.86 1.30 21.27; 7 neighbours; moved by +0.00 -0.06 +0.00; bonds -0.4%; d centre -3.19 eV"]}}}], "terrace's_surface_energy_J_per_m2": {"r²SCAN+rVV10": 1.356, "PBEsol": 1.226, "RPBE": 0.894, "LDA": 1.282}, "terrace's_work_function_eV": {"r²SCAN+rVV10": 4.68, "PBEsol": 4.57, "RPBE": 4.48, "LDA": 4.7}, "crystal's_formation_energy_eV_per_formula_unit": {"r²SCAN+rVV10": -1.09, "PBEsol": -1.35, "RPBE": -0.94, "LDA": -1.38}, "bulk_lattices_ang": {"r²SCAN+rVV10": {"a": 5.376}, "PBEsol": {"a": 5.392}, "RPBE": {"a": 5.476}, "LDA": {"a": 5.363}}, "doubts": ["Some of these results are doubtful; see the notes after them."], "notes_on_the_results": {"doubts": ["Of the first ending: A numerical check moves PBEsol's 377 meV by 40 meV, so the values may be off by about as much. The thinner slab moves PBEsol's dipole of -0.141 debye by 0.039, so the dipoles are only rough.", "Of the second ending: The thinner slab moves PBEsol's dipole of -0.167 debye by 0.061, so the dipoles are only rough.", "Of the third ending: The thinner slab moves PBEsol's dipole of -0.356 debye by 0.091, so the dipoles are only rough."]}, "run_times": ["r²SCAN+rVV10 fit of a bulk lattice, in VASP, 3 runs (1 to 3 atoms): 257 to 470 s each on 16 vCPUs (AMD EPYC).", "PBEsol fit of a bulk lattice, in VASP, 3 runs (1 to 3 atoms): 43 to 123 s each on 16 vCPUs (AMD EPYC).", "RPBE fit of a bulk lattice, in VASP, 3 runs (1 to 3 atoms): 58 to 82 s each on 16 vCPUs (AMD EPYC, Intel Xeon).", "LDA fit of a bulk lattice, in VASP, 3 runs (1 to 3 atoms): 60 to 122 s each on 16 vCPUs (AMD EPYC, Intel Xeon).", "PBEsol relaxation of a slab, in VASP, 6 runs (53 to 76 atoms): 609 to 1,664 s each on 32 vCPUs (AMD EPYC, Intel Xeon).", "r²SCAN+rVV10 single point of a slab, in VASP, 6 runs (53 to 76 atoms): 435 to 6,753 s each on 32 vCPUs (AMD EPYC).", "PBEsol relaxation of a slab, in VASP, 6 runs (9 to 24 atoms): 129 to 945 s each on 16 vCPUs (AMD EPYC).", "r²SCAN+rVV10 single point of a slab, in VASP, 7 runs (9 to 24 atoms): 321 to 1,868 s each on 16 vCPUs (AMD EPYC, Intel Xeon).", "PBEsol single point of a slab, in VASP, 9 runs (53 to 76 atoms): 959 to 2,126 s each on 32 vCPUs (AMD EPYC).", "PBEsol single point of a slab, in VASP, 6 runs (9 to 24 atoms): 83 to 506 s each on 16 vCPUs (AMD EPYC, Intel Xeon).", "RPBE single point of a slab, in VASP, 3 runs (74 to 76 atoms): 1,518 to 2,271 s each on 32 vCPUs (AMD EPYC, Intel Xeon).", "RPBE single point of a slab, in VASP, 6 runs (9 to 24 atoms): 113 to 579 s each on 16 vCPUs (AMD EPYC, Intel Xeon).", "LDA single point of a slab, in VASP, 3 runs (74 to 76 atoms): 1,745 to 2,449 s each on 32 vCPUs (AMD EPYC).", "LDA single point of a slab, in VASP, 6 runs (9 to 24 atoms): 104 to 566 s each on 16 vCPUs (AMD EPYC)."]}